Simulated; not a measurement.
{"formula": "NaLa(CO3)2", "space_group": "Pmc2_1", "property": "Bader charges", "method": {"name": "r²SCAN, with Bader's analysis of the density", "program": "our DFT code", "known_error": "In our tests on over 100 crystals, our DFT code's and VASP's mean charges of an element differed by 0.01 e in the median, and by about 0.3 e at most, in perchlorates, where our DFT code's match a calculation with all the electrons."}, "notes": ["A Bader charge is not an oxidation state: in a salt it's usually smaller, and in an alloy it also counts how the atoms share the space.", "Our own script averages the atoms' charges, and gives any maximum of the density on a bond between two like atoms of a non-metal or metalloid to those atoms.", "The remaining notes are on the crystal's structure and ground state.", "The gap in r²SCAN is typically 20 to 30% too narrow, by our tests."], "values": {"mean_charges_e": {"Na": 0.9, "La": 2.29, "C": 2.36, "O": -1.32}, "mean_basin_volumes_Å3": {"Na": 8.1, "La": 17.6, "C": 3.3, "O": 14.5}}, "structure": {"cell": {"a": 5.171, "b": 6.439, "c": 7.188}, "sites": [["Na", "2a", 0, 0.0231, 0], ["La", "2b", 0.5, 0.365, 0.2986], ["C", "2a", 0, 0.4675, 0.969], ["C", "2b", 0.5, 0.0863, 0.7161], ["O", "2a", 0, 0.3557, 0.3866], ["O", "2b", 0.5, 0.2673, 0.6385], ["O", "4c", 0.2174, 0.3788, 0.0049], ["O", "4c", 0.288, 0.0081, 0.2527]], "relaxed_in": "r²SCAN", "starting_structure": "a calculated one from the Materials Project"}, "ground_state": {"method": "r²SCAN", "program": "our DFT code", "energy_above_hull_meV_per_atom": 0, "magnetic_order": "none"}, "run_times": {"this_property": ["Our DFT code, r²SCAN single point with Bader charges (20 atoms, 160 k-points): 43 s on 4 vCPUs (AMD EPYC)."]}}